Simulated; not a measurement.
{"formula": "Rb2MnSiS4", "space_group": "Fddd", "property": "effective masses", "method": {"name": "r²SCAN+rVV10 without spin–orbit coupling or phonons, as the bare bands' conductivity masses, averaged over each edge's carriers at 300 K", "program": "The DFT code and BoltzTraP2 26.3.1"}, "notes": ["A carrier's mass is the harmonic mean over directions.", "The distance to the next band is the least at one k-point, among the states within 0.1 eV of the edge.", "The masses are averaged over magnetic domains.", "The moments are held in their order, which a real crystal may have lost at 300 K. Another order, even of nearly the same energy, can halve or double a heavy mass.", "Values are capped at 50 mₑ. A heavier mass is only rough, and the interpolation's noise can make it far too light.", "The remaining notes are on the crystal's structure and ground state.", "Without a U, the gap in r²SCAN+rVV10 of a compound with moments on an open d shell can be several times too narrow.", "r²SCAN+rVV10 can choose the wrong magnetic order, or give one to a crystal that really has none."], "caution": "Some of these results are doubtful; see the notes after them.", "structure": {"origin_choice": 2, "cell": {"a": 5.865, "b": 13.186, "c": 22.777}, "sites": [["Rb", "16g", 0.125, 0.125, 0.4447], ["Mn", "8a", 0.125, 0.125, 0.125], ["Si", "8b", 0.125, 0.125, 0.625], ["S", "32h", 0.0901, 0.2821, 0.9284]], "relaxed_in": "r²SCAN+rVV10", "starting_structure": "a calculated one, made by putting other elements into a structure from the Materials Project or the Crystallography Open Database and relaxing it with the learned potential PET-OMat"}, "values": {"electron_mass_mₑ": 9.4, "electron_masses_by_direction_mₑ": {"along b": 6.8, "along a": 9.1, "along c": 16}, "electron_density_of_states_mass_mₑ": 9.5, "effective_density_of_conduction_states_at_300_K_per_cm3": 7.4e+20, "distance_to_the_next_conduction_band_of_its_spin_eV": 0.0, "hole_mass_mₑ": 9.4, "hole_masses_by_direction_mₑ": {"along a": 5.3, "along b": 7.8, "along c": "over 50"}, "hole_density_of_states_mass_mₑ": 8.5, "effective_density_of_valence_states_at_300_K_per_cm3": 6.2e+20, "distance_to_the_next_valence_band_of_its_spin_eV": 0.0}, "ground_state": {"method": "r²SCAN+rVV10", "program": "dft", "energy_above_hull_meV_per_atom": 1, "magnetic_order": "antiferromagnetic"}, "notes_on_the_results": {"notes": ["Holes: 5.33 mₑ along a, 7.85 along b and 280 along c, with a harmonic mean of 9.41. Their density-of-states mass, with all bands and valleys, is 8.48 mₑ. At the edge's own wavevector, the next band of its spin lies 0.02 eV lower. Among the states within 0.1 eV of the edge, that vertical distance falls to zero.", "HSE06 puts a band edge in another valley, so the masses may differ from these.", "The magnetic cell is twice as large as the crystal's primitive cell. That folds the bands, so the next band can be the same one, brought from another wavevector."], "on_the_method": {"known_error": "We have no test on magnets or on bands as narrow as its electrons' and holes', whose masses depend strongly on the functional, and whose real carriers often hop as small polarons."}}, "run_times": {"this_property": ["r²SCAN+rVV10 single point with band energies, 6 runs (32 atoms, 60 k-points, spin-polarised): from 32 s (bands at 2 k-points) to 7.8 min (bands at 320 k-points) on 16 vCPUs, summing to 20 min.", "BoltzTraP2, band interpolation and Boltzmann transport (32 atoms, 26 bands, 407 irreducible k-points): 7 s on 4 vCPUs (AMD EPYC).", "Together these used 5.3 vCPU-hours."]}}